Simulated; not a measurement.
{"series": "the O 1s line of O that is bonded to two In and one Hf at an interface, from that of the amorphous HfO₂ there, by the stack", "what_changes": "the stack, and the atom's own place and strain", "about": "These values are gathered from the members' own records, and the series may have further members that aren't given here. A pair of members is compared in the methods that have both. The methods disagree on it if two put it in opposite orders, each by more than any stated margin, and it's otherwise too close to tell if one is within that margin. Signs are counted likewise. A percentage is null where the mean size is within the margin. Agreement between methods doesn't show that they're right.", "quantities": [{"quantity": "its shift, in eV", "methods_and_checks": [{"for": ["O103 in a stack of HfO₂ on In-terminated InAs(001), 0.3 Å into the InAs from interface 2", "O90 in a stack of HfO₂ on In-terminated InAs(001), at interface 1"], "about": "XPS binding energies by ΔSCF in VASP 6.6.1, with plane waves to 420 eV and PAW potentials, in the screened hybrid HSE06, the meta-GGA r²SCAN and the GGA PBEsol, each self-consistent. A binding energy is the total energy with one core electron taken from one atom, less the ground state's, with the atoms held. The valence electrons relax about the hole. The hole is spherical and has no spin, and the other core electrons are frozen, so there are no multiplets, spin–orbit splittings, satellites or widths. The structures were relaxed beforehand in our DFT code's HSE06. The runs have the one k-point (¼, ¼, ¼). The electron leaves the cell, and the hole's periodic images are removed by this study's own solution of Komsa and Pasquarello's model, with the layers' calculated optical permittivities. That leaves a lone hole at its nearest interface, with the thick layer on each side going on for ever, and with any layer of under 8.5 Å between them as it is. No layer has free carriers. Each binding energy is calculated as a difference from the same line in a gas, and put on an absolute scale by the measured O 1s at 539.9 eV in H₂O (as given in Huang, J. Chem. Theory Comput., 20, 7990, 2024). A shift uses no measured value. The valence edge of InAs is its bulk's, at the layer's middle in the clean stack, in each functional's own bands, and a crystal's includes spin–orbit coupling. Its distance from this cell's last filled level is our DFT code's, with r²SCAN's for PBEsol. A measurement from the Fermi level is higher by that level's height over the edge. Against measurements, this study's HSE06 values (r²SCAN's at metals) were off on average by 0.32 eV (28.4%) in 55 shifts of atoms at interfaces or defects (with the right sign in 50 of the 51 of 0.3 eV or more), 0.33 eV (12.1%) in 16 shifts between layers (with the right sign in 16 of the 16 of 0.3 eV or more) and 0.42 eV (42% of a typical shift of 1 eV) in 38 lines counted from another element's or from a metal's Fermi level. Our marks are 25% with nine right signs in ten for each of the first two groups, and 0.5 eV for the third. By those, the first misses. Without GeO₂'s values, whose miss led us to change Ge's PAW file, the first group was 0.29 eV (26.6%) off, and the first misses. 49 more measured values have no calculated one. A measured peak's assignment to a bonding is itself often inferred, and some were measured on another shell, as Ga's and Ge's 3d. Of the shifts in the first two groups, O's 12 were 0.50 eV (32.1%) off. As a test of the frozen core, HSE06's shifts between gas molecules were set against all-electron ΔSCF in PySCF: O 1s was, on average over 15 shifts, 0.02 eV (1%) off. Each value is one atom's, in one small model, and atoms of one bonding differ by a few tenths of an eV in a glass. The core is frozen but for the hole."}, {"for": ["O103 in a stack of HfO₂ on In-terminated InP(001), 0.3 Å into the amorphous HfO₂ from interface 2", "O91 in a stack of HfO₂ on In-terminated InP(001), 0.4 Å into the InP from interface 1"], "about": "XPS binding energies by ΔSCF in VASP 6.6.1, with plane waves to 420 eV and PAW potentials, in the screened hybrid HSE06, the meta-GGA r²SCAN and the GGA PBEsol, each self-consistent. A binding energy is the total energy with one core electron taken from one atom, less the ground state's, with the atoms held. The valence electrons relax about the hole. The hole is spherical and has no spin, and the other core electrons are frozen, so there are no multiplets, spin–orbit splittings, satellites or widths. The structures were relaxed beforehand in our DFT code's HSE06. The runs have the one k-point (¼, ¼, ¼). The electron leaves the cell, and the hole's periodic images are removed by this study's own solution of Komsa and Pasquarello's model, with the layers' calculated optical permittivities. That leaves a lone hole at its nearest interface, with the thick layer on each side going on for ever, and with any layer of under 8.5 Å between them as it is. No layer has free carriers. Each binding energy is calculated as a difference from the same line in a gas, and put on an absolute scale by the measured O 1s at 539.9 eV in H₂O (as given in Huang, J. Chem. Theory Comput., 20, 7990, 2024). A shift uses no measured value. The valence edge of InP is its bulk's, at the layer's middle in the clean stack, in each functional's own bands, and a crystal's includes spin–orbit coupling. Its distance from this cell's last filled level is our DFT code's, with r²SCAN's for PBEsol. A measurement from the Fermi level is higher by that level's height over the edge. Against measurements, this study's HSE06 values (r²SCAN's at metals) were off on average by 0.32 eV (28.4%) in 55 shifts of atoms at interfaces or defects (with the right sign in 50 of the 51 of 0.3 eV or more), 0.33 eV (12.1%) in 16 shifts between layers (with the right sign in 16 of the 16 of 0.3 eV or more) and 0.42 eV (42% of a typical shift of 1 eV) in 38 lines counted from another element's or from a metal's Fermi level. Our marks are 25% with nine right signs in ten for each of the first two groups, and 0.5 eV for the third. By those, the first misses. Without GeO₂'s values, whose miss led us to change Ge's PAW file, the first group was 0.29 eV (26.6%) off, and the first misses. 49 more measured values have no calculated one. A measured peak's assignment to a bonding is itself often inferred, and some were measured on another shell, as Ga's and Ge's 3d. Of the shifts in the first two groups, O's 12 were 0.50 eV (32.1%) off. As a test of the frozen core, HSE06's shifts between gas molecules were set against all-electron ΔSCF in PySCF: O 1s was, on average over 15 shifts, 0.02 eV (1%) off. Each value is one atom's, in one small model, and atoms of one bonding differ by a few tenths of an eV in a glass. The core is frozen but for the hole."}], "members": [{"member": "O103 in a stack of HfO₂ on In-terminated InAs(001), 0.3 Å into the InAs from interface 2", "HSE06": -1.24, "r²SCAN": -1.19, "PBEsol": -1.14}, {"member": "O103 in a stack of HfO₂ on In-terminated InP(001), 0.3 Å into the amorphous HfO₂ from interface 2", "HSE06": 0.04, "r²SCAN": 0.05, "PBEsol": 0.01}, {"member": "O90 in a stack of HfO₂ on In-terminated InAs(001), at interface 1", "HSE06": -0.48, "r²SCAN": -0.45, "PBEsol": -0.46}, {"member": "O91 in a stack of HfO₂ on In-terminated InP(001), 0.4 Å into the InP from interface 1", "HSE06": -0.46, "r²SCAN": -0.44, "PBEsol": -0.43}], "agreement": {"margin": 0.1, "all methods": {"on_each_member's_sign": {"agree": 3, "disagree": 0, "too_close_to_tell": 1}, "on_each_pair's_order": {"agree": 5, "disagree": 0, "too_close_to_tell": 1}}, "r²SCAN against HSE06": {"on_each_member's_sign": {"agree": 3, "disagree": 0, "too_close_to_tell": 1}, "on_each_pair's_order": {"agree": 5, "disagree": 0, "too_close_to_tell": 1}, "mean_difference": 0.0275, "mean_absolute_difference_as_percent_of_the_mean_size": 5.0, "mean_absolute_difference_in_changes_between_members_as_percent_of_their_mean_size": 3.4}, "PBEsol against HSE06": {"on_each_member's_sign": {"agree": 3, "disagree": 0, "too_close_to_tell": 1}, "on_each_pair's_order": {"agree": 5, "disagree": 0, "too_close_to_tell": 1}, "mean_difference": 0.03, "mean_absolute_difference_as_percent_of_the_mean_size": 8.1, "mean_absolute_difference_in_changes_between_members_as_percent_of_their_mean_size": 10.4}}}]}